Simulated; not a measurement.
{"formula": "Y2Ru2Si", "space_group": "C2/c", "property": "plasma frequency and Fermi velocity", "method": {"name": "r²SCAN", "program": "The DFT code and BoltzTraP2 26.3.1", "known_error": "In our tests on 28 metals, its plasma frequencies missed the measured ones by 13% in the median and were mostly too high, most of all in the magnets Fe and FeSn, at 1.7 and 2.6 times the measured."}, "notes": ["BoltzTraP2 interpolated the bands from 2341 irreducible k-points. The sums over the Fermi surface are at 300 K, without spin–orbit coupling. The plasma frequency is Drude's, unscreened. All electrons are taken to have one mean free path λ, which isn't calculated. Correlations that make electrons heavier are left out."], "structure": {"cell": {"a": 10.137, "b": 5.451, "c": 7.277, "beta": 102.56}, "sites": [["Y", "8f", 0.1419, 0.1426, 0.1418], ["Ru", "8f", 0.1325, 0.3552, 0.5134], ["Si", "4e", 0, 0.5946, 0.25]], "relaxed_in": "r²SCAN", "starting_structure": "a calculated one from the Alexandria database"}, "values": {"plasma_frequency_eV": 2.13, "rms_fermi_velocity_1e5_m_per_s": 2.81, "resistivity_times_mean_free_path_1e-16_ohm_m2": 33.0, "lowest_plasma_frequency_eV": 1.63, "highest_plasma_frequency_eV": 2.75, "resistivity_times_mean_free_path_along_best_axis_1e-16_ohm_m2": 21.5, "resistivity_times_mean_free_path_along_worst_axis_1e-16_ohm_m2": 52.0}, "ground_state": {"method": "r²SCAN", "program": "dft", "energy_above_hull_meV_per_atom": 43, "magnetic_order": "none"}, "notes_on_the_results": {"notes": ["The plasma frequency is 2.75 eV at 4° from c, 1.86 along b and 1.63 at 4° from the normal to the bc plane, with a root mean square of 2.13. On their own k-mesh, these sums have 0.43 states per eV and atom at the Fermi level.", "The resistivity times λ is 21.5 × 10⁻¹⁶ Ω m² at 7° from c, 39.6 along b and 52.0 at 7° from the normal to the bc plane, with a harmonic mean of 33.0."]}, "run_times": {"this_property": ["r²SCAN single point with band energies, 8 runs (10 atoms, 245 k-points): from 12 s (bands at 113 k-points) to 32 s (bands at 1,171 k-points) on 16 vCPUs (AMD EPYC), summing to 2.5 min.", "BoltzTraP2, band interpolation and Boltzmann transport, 4 runs (10 atoms): from 3 s (5 bands, 113 irreducible k-points) to 26 s (7 bands, 2,341 irreducible k-points) on 4 vCPUs (AMD EPYC), summing to 38 s.", "Together these used 43 vCPU-minutes."]}}